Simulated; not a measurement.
{"formula": "NiAl2O4", "space_group": "Cm", "property": "band gap", "method": {"name": "HSE06, without phonons or spin–orbit coupling", "program": "dft", "known_error": "In our tests on 44 magnetic insulators of 3d metals, HSE06 missed the measured gap, mostly an edge of absorption, by 0.7 eV on average, and was usually too wide."}, "notes": ["Whether the gap is direct is judged in the zone of the magnetic cell, which is twice as large as the crystal's primitive cell and folds its bands.", "Excitations within a partly filled d shell can absorb light far below this gap.", "The remaining notes are on the crystal's structure and ground state.", "r²SCAN+U can choose the wrong magnetic order, or give one to a crystal that really has none."], "caution": "The crystal's structure or ground state is in some doubt; see the notes after the results.", "structure": {"cell": {"a": 9.872, "b": 5.723, "c": 18.761, "beta": 99.86}, "sites": [["Ni", "2a", 0, 0, 0], ["Ni", "2a", 0.037, 0, 0.5935], ["Ni", "2a", 0.1226, 0, 0.8747], ["Ni", "2a", 0.247, 0, 0.7502], ["Ni", "2a", 0.5059, 0, 0.499], ["Ni", "2a", 0.6315, 0, 0.3749], ["Ni", "2a", 0.7541, 0, 0.2495], ["Ni", "2a", 0.877, 0, 0.1247], ["Al", "2a", 0.227, 0, 0.158], ["Al", "2a", 0.281, 0, 0.3403], ["Al", "2a", 0.3783, 0, 0.6217], ["Al", "2a", 0.4729, 0, 0.908], ["Al", "2a", 0.5268, 0, 0.0917], ["Al", "2a", 0.7256, 0, 0.6546], ["Al", "2a", 0.7729, 0, 0.8435], ["Al", "2a", 0.9817, 0, 0.4083], ["Al", "4b", 0.0041, 0.2502, 0.2497], ["Al", "4b", 0.2498, 0.25, 0.0002], ["Al", "4b", 0.2581, 0.2484, 0.4988], ["Al", "4b", 0.4981, 0.2521, 0.7507], ["O", "2a", 0.0518, 0, 0.6993], ["O", "2a", 0.0646, 0, 0.1916], ["O", "2a", 0.1951, 0, 0.0592], ["O", "2a", 0.2116, 0, 0.5567], ["O", "2a", 0.3126, 0, 0.4371], ["O", "2a", 0.3104, 0, 0.9416], ["O", "2a", 0.4439, 0, 0.3068], ["O", "2a", 0.4429, 0, 0.8087], ["O", "2a", 0.5551, 0, 0.6877], ["O", "2a", 0.5589, 0, 0.1897], ["O", "2a", 0.6888, 0, 0.0575], ["O", "2a", 0.7004, 0, 0.5579], ["O", "2a", 0.8047, 0, 0.9413], ["O", "2a", 0.8207, 0, 0.4432], ["O", "2a", 0.9315, 0, 0.8082], ["O", "2a", 0.9493, 0, 0.3093], ["O", "4b", 0.0736, 0.2527, 0.9411], ["O", "4b", 0.0819, 0.2468, 0.4413], ["O", "4b", 0.18, 0.2477, 0.3075], ["O", "4b", 0.1738, 0.2549, 0.8088], ["O", "4b", 0.3235, 0.239, 0.6862], ["O", "4b", 0.3279, 0.247, 0.191], ["O", "4b", 0.4256, 0.2302, 0.5613], ["O", "4b", 0.426, 0.2467, 0.058]], "relaxed_in": "r²SCAN+U (U = 2.4 eV on Ni)", "starting_structure": "a calculated one from the Materials Project"}, "values": {"band_gap_eV": 4.23, "gap_type": "direct", "least_direct_gap_eV": 4.23, "sizes_of_the_largest_moments_within_atomic_spheres_μB": {"Ni": 1.69}}, "measured": ["Measured on NiAl2O4 (spinel, Fd-3m): optical gap 3.34 eV (ceramic, 298 K, UV-Vis absorption).", "Measured on NiAl2O4 (spinel, Fd-3m): optical gap 3.34 eV (ceramic, 298 K, direct-transition plot, UV-Vis absorption)."], "ground_state": {"method": "r²SCAN+U", "program": "dft", "energy_above_hull_meV_per_atom": 26, "band_gap_eV": 3.06, "magnetic_order": "antiferromagnetic"}, "notes_on_the_results": {"notes": ["The remaining notes are on the crystal's structure and ground state.", "The crystal lies 26 meV per atom above another structure of this formula, one from OQMD in space group P4_122."]}, "run_times": {"this_property": ["HSE06 single point with band energies (112 atoms, 6 k-points, bands at 1 k-point, spin-polarised): 3.8 min on 32 vCPUs (AMD EPYC)."]}}